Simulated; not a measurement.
{"formula": "Al8SbAs7", "space_group": "F-43m", "property": "a dopant's or impurity's charge states, levels and formation energy", "of": {"defect": "I on Sb's site"}, "series": ["Guests on Sb's site in Al8SbAs7 (F-43m)", "I on Sb's site in different crystals"], "results": {"r²SCAN": {"method": {"name": "r²SCAN supercell at one k-point, searched from several starting structures in PBEsol, corrected for its size, and set against HSE06's band edges, with the energies of the states that are stable or nearly so from a larger supercell of 128 atoms at four k-points", "program": "VASP 6.6.1 for the supercells and the alignment of the band edges, and our DFT code for the host's permittivities, gap in HSE06 and competing phases, with our own scripts for the search, the relaxations and the size correction", "known_error": "As it's run here, against 16 measured levels of s and p elements on a site (12 in Si or Ge), this method was 0.09 eV off on average, or 7% of the gap (34% at worst), where guessing mid-gap is 31% off. That passed our mark. It gave no value for 2 more. The tests of the method as it's run here weren't blind: the calculation, and our rules for which values count, were refined after results on those cases had been seen, though nothing was fitted to them. Formation energies were checked only for 8 interstitial 3d metals in Si, and were 0.43 eV (16%) from measured ones on average, and mostly too low.", "formation_energies": "They are VASP's, all raised by 0.01 eV, which is our DFT code's difference from it on single points at a charge of +2, each with its own elements. That is because VASP's PAW files here are lighter."}, "values": {"host_band_gap_in_HSE06_eV": 1.65, "stable_charges": [2, 0], "further_charges_may_be_stable": true, "transition_levels": [{"charges": "+2/0", "above_valence_band_eV": 1.37, "below_conduction_band_eV": 0.29}], "formation_energy_with_fermi_level_at_valence_band_top_eV": {"+2": -0.23, "+1": 1.21, "0": 2.5}, "formation_energy_with_fermi_level_in_mid_gap_eV": 1.42, "growth_for_these_energies": {"favours_the_defect": "most", "chemical_potentials_from_elements_at_0_K_eV": {"I": -1.06, "Sb": -0.54}, "in_equilibrium_with": ["the phases into which the crystal would decompose, in its place", "elemental Al", "I₂ gas at 1000 K and 1 bar", "solid AlSb from the Materials Project"]}}, "bader_charges": {"method": "Bader's partition of r²SCAN's density in our DFT code, on VASP's structures and spins, in units of e. They are usually much smaller than formal charges.", "by_the_cell's_charge": {"+2": {"guest": -0.87, "atom_that_it_replaces": -1.97, "nearest_neighbours": [{"element": "Al", "count": 4, "mean_charge": 2.06, "in_the_perfect_crystal": 2.07}]}, "0": {"guest": -0.84, "atom_that_it_replaces": -1.97, "nearest_neighbours": [{"element": "Al", "count": 3, "mean_charge": 2.07, "in_the_perfect_crystal": 2.07}]}}}, "second_code": {"method": "Our DFT code repeated the stable states in r²SCAN as single points on VASP's structures and spins, with its own PAW files and its own energies of the elements. It then searched each for a lower electronic state, with the spin free and the atoms held. The structures, the band edges, any change in a larger supercell and any hydrogen-like estimate are taken from the first calculation, so those aren't checked.", "levels_above_valence_band": {"(+2/0)": {"VASP_eV": 1.37, "dft_eV": 1.38, "difference_as_percent_of_the_gap": 0.7}}, "formation_energy_from_the_elements_in_mid_gap": {"VASP_eV": 0.89, "dft_eV": 0.9, "difference_as_percent": 1.1}, "search_by_charge": {"+2": "It found no state more than 0.05 eV lower.", "0": "It found no state more than 0.05 eV lower."}}}, "HSE06": {"method": {"name": "HSE06 supercell at one k-point, with the atoms relaxed from where r²SCAN left them after a search in PBEsol, and corrected for its size, with r²SCAN's changes of energy in a larger supercell of 128 atoms at four k-points", "program": "Our DFT code, after the semilocal runs in VASP 6.6.1, with our own scripts for the search, the relaxations and the size correction", "known_error": "As it's run here, against 18 measured levels of s and p elements on a site (13 in Si or Ge), this method was 0.08 eV off on average, or 9% of the gap (36% at worst), and mostly too high, where guessing mid-gap is 32% off. That passed our mark. The tests of the method as it's run here weren't blind: the calculation, and our rules for which values count, were refined after results on those cases had been seen, though nothing was fitted to them."}, "values": {"host_band_gap_eV": 1.66, "stable_charges": [2, 0], "further_charges_may_be_stable": true, "transition_levels": [{"charges": "+2/0", "above_valence_band_eV": 1.37, "below_conduction_band_eV": 0.3}]}}, "DD-RSH-CAM": {"method": {"name": "DD-RSH-CAM supercell at one k-point, with the atoms relaxed from where r²SCAN left them after a search in PBEsol, and corrected for its size, with r²SCAN's changes of energy in a larger supercell of 128 atoms at four k-points", "program": "Our DFT code, after the semilocal runs in VASP 6.6.1, with our own scripts for the search, the relaxations and the size correction", "known_error": "As it's run here, against 16 measured levels of s and p elements on a site (13 in Si or Ge), this method was 0.10 eV off on average, or 10% of the gap (42% at worst), and mostly too high, where guessing mid-gap is 31% off. That passed our mark. It gave no value for 2 more. The tests of the method as it's run here weren't blind: the calculation, and our rules for which values count, were refined after results on those cases had been seen, though nothing was fitted to them."}, "values": {"host_band_gap_eV": 1.78, "stable_charges": [2, 1, 0], "further_charges_may_be_stable": true, "transition_levels": [{"charges": "+2/+1", "above_valence_band_eV": 1.4, "below_conduction_band_eV": 0.38, "doubt": "One of its states may have a widely spread carrier, so it is less sure"}, {"charges": "+1/0", "above_valence_band_eV": 1.43, "below_conduction_band_eV": 0.35, "doubt": "One of its states may have a widely spread carrier, so it is less sure"}]}}}, "formation_energy_from_the_elements_in_mid_gap": {"about": "The guest comes from its element at 0 K, and any atom that it replaces returns to its own, so no compound limits their chemical potentials. The Fermi level is in the middle of HSE06's gap, and each method has its own lowest charge there. The elements have r²SCAN's structures and magnetic orders in each method, but for weak moments and moves worth under 0.05 eV, and any change that r²SCAN found in a larger supercell is added in each. Unless it's noted otherwise, the r²SCAN and rev-vdW-DF2 values are VASP's, shifted by our DFT code's difference from it on single points in r²SCAN. The HSE06 value comes from the same code and supercells as its levels, with no dispersion forces. The rev-vdW-DF2 value comes from single points in VASP on r²SCAN's structures and spins, at each charge within 0.5 eV of the lowest in r²SCAN. HSE06's and rev-vdW-DF2's formation energies haven't been checked against measurements.", "r²SCAN": {"program": "VASP, shifted towards our DFT code", "charge": 2, "energy_eV": 0.9}, "HSE06": {"program": "our DFT code", "charge": 2, "energy_eV": 0.94, "by_charge_with_fermi_level_at_valence_band_top_eV": {"+2": -0.72, "0": 2.01}}, "rev-vdW-DF2": {"program": "VASP, shifted towards our DFT code", "charge": 2}}, "explaining_quantities": {"about": "These are for the first supercell, and the charges that came out stable, except those whose energy is only an estimate. Each functional relaxes from the last one's structure, and stops once it's predicted to gain under 8 meV more (16 in r²SCAN, after its first step), so distances may be a few hundredths of an Å off its own minimum, or still the last one's. One k-point can split bonds that should be equal, by as much as 6% for a soft centre in a narrow gap, and so a splitting of that size doesn't show a real distortion. A guest's move off its site may be false too. Orbitals are Kohn–Sham ones at the supercell's one k-point, which misses the band edges, and count from that functional's own valence-band top with no correction for the cell's charge, so they aren't transition levels. The nearest atoms needn't all be bonded.", "host_band_edges_on_r²SCAN's_structure_with_the_mean_potentials_aligned": {"r²SCAN": {"valence_band_top_eV": 0.0, "conduction_band_bottom_eV": 1.37}, "HSE06": {"valence_band_top_eV": -0.25, "conduction_band_bottom_eV": 1.4}}, "host_static_permittivity_in_r²SCAN_principal_values": [10.5, 10.5, 10.5], "r²SCAN": {"moments_and_shares": "within VASP's atomic spheres", "nearest_atoms_of_the_replaced_atom_Å": {"Al": [2.59, 2.59, 2.59, 2.59]}, "by_charge": {"+2": {"no_atom_moved_in_this_functional": true, "nearest_atoms_Å": {"Al": [2.8, 2.81, 2.82, 2.83]}, "guest_off_its_site_Å": 0.03, "largest_move_of_a_host_atom_Å": 0.24, "the_cell's_moment_μB": 0, "highest_filled_orbital": {"eV": -0.28, "percent_on_the_guest": 1}, "lowest_empty_orbital": {"eV": 1.55, "percent_on_the_guest": 3}}, "0": {"nearest_atoms_Å": {"Al": [2.75, 2.77, 2.77, 3.64]}, "guest_off_its_site_Å": 0.03, "largest_move_of_a_host_atom_Å": 1.08, "the_cell's_moment_μB": 0, "highest_filled_orbital": {"eV": 0.84, "percent_on_the_guest": 0}, "lowest_empty_orbital": {"eV": 2.0, "percent_on_the_guest": 3}}}}, "HSE06": {"moments_and_shares": "Hirshfeld's and Voronoi's, in our DFT code", "nearest_atoms_of_the_replaced_atom_Å": {"Al": [2.58, 2.58, 2.58, 2.58]}, "by_charge": {"+2": {"nearest_atoms_Å": {"Al": [2.81, 2.82, 2.83, 2.83]}, "guest_off_its_site_Å": 0.02, "largest_move_of_a_host_atom_Å": 0.25, "the_cell's_moment_μB": 0, "highest_filled_orbital": {"eV": -0.31, "percent_on_the_guest": 1}, "lowest_empty_orbital": {"eV": 1.84, "percent_on_the_guest": 1}}, "0": {"nearest_atoms_Å": {"Al": [2.76, 2.78, 2.78, 3.61]}, "guest_off_its_site_Å": 0.05, "largest_move_of_a_host_atom_Å": 1.08, "the_cell's_moment_μB": 0, "highest_filled_orbital": {"eV": 0.94, "percent_on_the_guest": 0}, "lowest_empty_orbital": {"eV": 2.29, "percent_on_the_guest": 2}}}}, "DD-RSH-CAM": {"moments_and_shares": "Hirshfeld's and Voronoi's, in our DFT code", "nearest_atoms_of_the_replaced_atom_Å": {"Al": [2.58, 2.58, 2.58, 2.58]}, "by_charge": {"+2": {"nearest_atoms_Å": {"Al": [2.8, 2.81, 2.82, 2.82]}, "guest_off_its_site_Å": 0.02, "largest_move_of_a_host_atom_Å": 0.24, "the_cell's_moment_μB": 0, "highest_filled_orbital": {"eV": -0.32, "percent_on_the_guest": 0}, "lowest_empty_orbital": {"eV": 1.97, "percent_on_the_guest": 1}}, "+1": {"nearest_atoms_Å": {"Al": [2.83, 2.86, 2.86, 2.87]}, "guest_off_its_site_Å": 0.01, "largest_move_of_a_host_atom_Å": 0.28, "the_cell's_moment_μB": 1, "moment_on_the_guest_μB": 0.01, "highest_filled_orbital": {"eV": 1.44, "percent_on_the_guest": 1}, "lowest_empty_orbital": {"eV": 2.02, "percent_on_the_guest": 1}}, "0": {"nearest_atoms_Å": {"Al": [2.76, 2.77, 2.77, 3.6]}, "guest_off_its_site_Å": 0.06, "largest_move_of_a_host_atom_Å": 1.07, "the_cell's_moment_μB": 0, "highest_filled_orbital": {"eV": 0.93, "percent_on_the_guest": 0}, "lowest_empty_orbital": {"eV": 2.41, "percent_on_the_guest": 2}}}}}, "structure": {"host": {"relaxed_in": "r²SCAN", "relaxed_by": "our DFT code", "cell": {"a": 11.485}, "sites": [["Al", "16e", 0.13, 0.13, 0.13], ["Al", "16e", 0.6246, 0.6246, 0.6246], ["Sb", "4a", 0, 0, 0], ["As", "4b", 0.5, 0.5, 0.5], ["As", "24g", 0.5005, 0.25, 0.25]], "starting_structure": "an ordered model of a disordered alloy, made by putting other elements into a structure from the Materials Project or the Crystallography Open Database and relaxing it with the learned potential PET-OMat"}, "defect_in_r²SCAN": {"supercell_vectors_Å": [[0.0, 11.485, 0.0], [-11.485, 0.0, 0.0], [0.0, 0.0, 11.485]], "the_16_nearest_atoms_from_the_guest_by_charge_Å": {"+2": [["Al", -1.62, -1.62, 1.62], ["Al", -1.59, 1.64, -1.64], ["Al", 1.65, -1.59, -1.64], ["Al", 1.65, 1.65, 1.6], ["As", -2.86, -2.86, -0.05], ["As", 0.05, -2.86, 2.86], ["As", -2.86, 0.05, 2.86], ["As", -2.85, -0.01, -2.88], ["As", -2.85, 2.89, 0.02], ["As", -0.01, -2.85, -2.89], ["As", 2.89, -2.85, 0.01], ["As", 2.89, -0.01, 2.85], ["As", -0.01, 2.89, 2.86], ["As", 0.07, 2.9, -2.9], ["As", 2.9, 0.06, -2.9], ["As", 2.9, 2.9, -0.06]], "0": [["Al", -1.61, -1.61, 1.55], ["Al", 1.57, -1.6, -1.63], ["Al", -1.6, 1.58, -1.62], ["Al", 2.11, 2.11, 2.09], ["As", 2.82, 2.82, -0.14], ["As", -0.1, 2.86, 2.83], ["As", 2.86, -0.1, 2.83], ["As", -0.01, -2.88, 2.85], ["As", -2.88, 0.0, 2.85], ["As", 2.86, -2.88, -0.02], ["As", -2.88, 2.86, -0.02], ["As", 0.0, 2.87, -2.91], ["As", 2.87, 0.0, -2.91], ["As", -2.88, -0.04, -2.9], ["As", -0.04, -2.88, -2.9], ["As", -2.9, -2.9, -0.04]]}}}, "notes": {"on all the methods": ["Charges from +2 to 0 were calculated, in a supercell of 64 atoms whose images lie 11.5 Å apart. There, at one mean-value k-point, away from Γ, VASP relaxed 34 defect structures with PBEsol, and then, with r²SCAN, the best at each charge that the defect held. A relaxation stops, often at its first step in the second functional, once it is predicted to gain under 4 meV more in the first or 8 meV in the second (16 after its first step), and that gain is counted. One that runs out of steps may have up to 50 meV left. The size correction (after Kumagai and Oba) uses a static permittivity of 10.5. Of the structures in PBEsol, 20 began from random distortions, at charges of +2, +1 and 0. Where PBEsol left other forms near the best there, the lowest few were relaxed in r²SCAN too. Last, three in PBEsol began from the best structure of a nearby charge. That stage found no clearly lower state that is counted.", "No run was made at a negative charge, since the search stops where PBEsol shows no level of the defect's own for more electrons, so such a state isn't ruled out.", "Only the nearest neighbours are listed, so longer bonds may be left out.", "Every value leaves out spin–orbit coupling, which in r²SCAN narrows the host's gap by 0.13 eV (9%).", "The host was relaxed with its symmetry kept. On a coarser k-mesh that both codes took, VASP's gap with the supercell's PAW files differs from our DFT code's in HSE06 by +0.020 eV (+1.2%), and in DD-RSH-CAM by +0.085 eV (+4.8%). The conduction-band bottom is set by our DFT code's gap, so depths below it from VASP's cells would change by as much against VASP's own.", "DD-RSH-CAM's share of exact exchange comes from the electronic permittivity in r²SCAN, and wasn't made self-consistent. Fitted to the screening in the random-phase approximation on r²SCAN's bands, its inverse range is 1.18 Å⁻¹.", "The search can still miss a lower structure. In 91 settled defects of a random sample, twelve further random starting structures at each charge that they held lowered the least energy at some Fermi level by over 0.1 eV in 11, in r²SCAN's first supercell. The median of those falls was 0.4 eV (17% of the gap), and the largest 1.9 eV. Counting unstable charges too, 27 of 424 states fell by over 0.1 eV. This record's values include no such further random structures.", "To scale any error here, 0.1 eV is 6% of this crystal's gap in HSE06. The tests and other runs of ours that the methods' notes cite mostly used earlier builds of the programs."], "on r²SCAN": ["Aligned by the mean electrostatic potential, HSE06's valence-band top lies 0.25 eV below r²SCAN's, and its conduction-band bottom 0.03 eV above r²SCAN's, whose gap is 1.37 eV with the supercell's settings. Unless it is said below, a deep level stays put while those edges move, so its depth changes by that edge's shift.", "With r²SCAN, VASP also relaxed the states that are stable or nearly so in a larger supercell, of 128 atoms whose images lie 16.2 Å apart, and corrected them likewise. That changed their energies by +0.06 eV at +2, +0.09 eV at +1 and +0.12 eV at 0. In that cell they and the perfect crystal were last relaxed with four k-points in place of one, which by itself changed their energies by up to 0.01 eV, except that a state with a trapped or a widely spread carrier kept one, and takes that change from a state without it. The results include those changes, while the structures and the relaxation that follows a capture are the first cell's. Any other charge takes the change of the nearest one that was repeated. Counting from the valence-band top, the first cell alone gave (+2/0) at 1.33 eV.", "The level (+2/0) takes more than one electron at once, but there the charge +1 lies 0.08 eV higher, so near that a negative U isn't shown.", "At a charge of +2, it has 4 Al at 2.80 to 2.83 Å, where Sb had 4 Al at 2.59 Å. At a charge of 0, it has 3 Al at 2.77 Å, where Sb had 4 Al at 2.59 Å (of which 1 Al is now 3.64 Å away), and one Al atom has moved 1.1 Å away from the defect's site.", "These energies put the crystal 20 meV per atom above its competing phases of other formulas, which is within the functional's error, so it is taken as level with them, which narrows the chemical potentials' range or fixes them.", "The following capture's numbers are only for information, and aren't settled, since a carrier has a wide orbital, which so small a cell confines. At a charge of 0 the defect can capture a hole from the valence-band top, which frees 1.29 eV. The atoms then move, by 5.3 amu^½ Å in mass-weighted distance. Any error in HSE06's gap passes into these energies. This capture is at the level (+1/0), 1.29 eV above the valence-band top and 0.36 eV below the conduction-band bottom. That isn't among the levels above, since the state at a charge of +1 misses being stable by 0.08 eV where it comes nearest. In that state, with one unpaired electron and 46% of the atoms' spin on seven Al, it has 4 Al at 2.83 to 2.87 Å, where Sb had 4 Al at 2.59 Å.", "I₂ is taken as no richer than at 1000 K and 1 bar, and all else is at 0 K. With the Fermi level less than 0.12 eV above the valence-band top its energy is below zero, so it would form until it had pushed the Fermi level back.", "The chemical potentials rest on energies at 0 K in r²SCAN, by our DFT code, of the elements, the host and any competing phases, each relaxed within its symmetry and searched for lower magnetic states in small cells. Those phases were picked from lists of known and predicted crystals by earlier calculations and learned potentials' estimates, so one may have been missed. Unmeasured cells that seem to be only the host with a little of the guest weren't counted."], "on HSE06": ["Our DFT code then relaxed the perfect cell and three of the defect's structures in HSE06, on the same lattice. The perfect cell's atoms moved by up to 0.01 Å, which gained 0.00 eV, and the defect's structures were given the same moves beforehand. The valence-band top and the gap of 1.66 eV are HSE06's by our DFT code for the crystal's own cell, whose atoms were relaxed likewise, but on a k-mesh and with its symmetry kept. That widened the gap by 0.01 eV.", "At each structure's end our DFT code searched for a lower electronic state, with the net spin free. The atoms were held in that search, so it can miss a state that is lower only once they have moved. For the states that count it found none more than 0.03 eV lower.", "With r²SCAN, VASP also relaxed the states that are stable or nearly so in a larger supercell, of 128 atoms whose images lie 16.2 Å apart, and corrected them likewise. That changed their energies by +0.06 eV at +2, +0.09 eV at +1 and +0.12 eV at 0. In that cell they and the perfect crystal were last relaxed with four k-points in place of one, which by itself changed their energies by up to 0.01 eV, except that a state with a trapped or a widely spread carrier kept one, and takes that change from a state without it. HSE06 wasn't run in that cell, and its energies at those charges are given the same changes. Any other charge takes the change of the nearest one that was repeated.", "As the Fermi level rises through the gap, the defect's charge goes from +2 to 0. (+2/0) lies 1.37 eV above the valence-band top and 0.30 eV below the conduction-band bottom. It takes more than one electron at once, but there the charge +1 lies 0.01 eV higher, so near that a negative U isn't shown. No negative state was found to be stable in the gap.", "Counting from the valence-band top, the study from r²SCAN's energies, in HSE06's gap of 1.65 eV on r²SCAN's structure, has (+2/0) at 1.37 eV.", "At a charge of +2, it has 4 Al at 2.82 Å, where Sb had 4 Al at 2.58 Å. At a charge of 0, it has 3 Al at 2.77 Å, where Sb had 4 Al at 2.58 Å (of which 1 Al is now 3.61 Å away), and one Al atom has moved 1.1 Å away from the defect's site.", "The defect's own relaxation in HSE06 gained 0.01 eV at +2, 0.01 eV at +1 and 0.01 eV at 0.", "The following capture's numbers are only for information, and aren't settled, since one of its two states isn't counted as stable. At a charge of 0 the defect can capture a hole from the valence-band top, which frees 1.36 eV. The atoms then move, by 5.3 amu^½ Å in mass-weighted distance, and give 0.34 eV to phonons, so the emission peaks at 1.02 eV. By the forces that set off that motion, the phonons' mean energy is 32 meV, and so the Huang–Rhys factor is 10. That makes the band 0.25 eV wide at half its height in the cold, and 0.33 eV at 300 K. The two states' parabolas cross 0.76 eV up, which is the classical barrier to capture without light. Any error in HSE06's gap passes into these energies. This capture is at the level (+1/0), 1.36 eV above the valence-band top and 0.31 eV below the conduction-band bottom. That isn't among the levels above, since the state at a charge of +1 misses being stable by 0.01 eV where it comes nearest. In that state, with one unpaired electron, it has 4 Al at 2.84 to 2.88 Å, where Sb had 4 Al at 2.58 Å."], "on DD-RSH-CAM": ["Our DFT code then relaxed the perfect cell and three of the defect's structures in DD-RSH-CAM, on the same lattice. The perfect cell's atoms moved by up to 0.01 Å, which gained 0.00 eV, and the defect's structures were given the same moves beforehand. The valence-band top and the gap of 1.78 eV are DD-RSH-CAM's by our DFT code for the crystal's own cell, whose atoms were relaxed likewise, but on a k-mesh and with its symmetry kept. That hardly changed the gap. DD-RSH-CAM's share of exact exchange falls from 100% at short range to 12% at long range, which is the inverse of the crystal's electronic permittivity, and is half way between at 0.4 Å.", "A carrier is widely spread in the hybrid. Such an electron's level is less sure.", "At each structure's end our DFT code searched for a lower electronic state, with the net spin free. The atoms were held in that search, so it can miss a state that is lower only once they have moved. For the states that count it found none more than 0.03 eV lower.", "With r²SCAN, VASP also relaxed the states that are stable or nearly so in a larger supercell, of 128 atoms whose images lie 16.2 Å apart, and corrected them likewise. That changed their energies by +0.06 eV at +2, +0.09 eV at +1 and +0.12 eV at 0. In that cell they and the perfect crystal were last relaxed with four k-points in place of one, which by itself changed their energies by up to 0.01 eV, except that a state with a trapped or a widely spread carrier kept one, and takes that change from a state without it. DD-RSH-CAM wasn't run in that cell, and its energies at those charges are given the same changes. Any other charge takes the change of the nearest one that was repeated.", "As the Fermi level rises through the gap, the defect's charge goes from +2 to +1, then 0. (+2/+1) lies 1.40 eV above the valence-band top and 0.38 eV below the conduction-band bottom. (+1/0) lies 1.43 eV above the valence-band top and 0.35 eV below the conduction-band bottom. No negative state was found to be stable in the gap.", "Counting from the valence-band top, the study from r²SCAN's energies, in HSE06's gap of 1.7 eV, has (+2/0) at 1.37 eV. That puts (+2/0) 0.29 eV below HSE06's conduction-band bottom.", "At a charge of +2, it has 4 Al at 2.81 Å, where Sb had 4 Al at 2.58 Å. At a charge of +1, with one unpaired electron, it has 4 Al at 2.83 to 2.87 Å, where Sb had 4 Al at 2.58 Å. At a charge of 0, it has 3 Al at 2.77 Å, where Sb had 4 Al at 2.58 Å (of which 1 Al is now 3.60 Å away), and one Al atom has moved 1.1 Å away from the defect's site.", "The defect's own relaxation in DD-RSH-CAM gained 0.00 eV at +2, 0.00 eV at +1 and 0.01 eV at 0. At a charge of +1 a carrier has a wide orbital, which in so small a cell gains up to 0.19 eV too much by exchange with itself, so it may be bound that much less.", "The following capture's numbers are only for information, and aren't settled, since a carrier has a wide orbital, which so small a cell confines. At a charge of +1 the defect can capture a hole from the valence-band top, which frees 1.40 eV. The atoms then move, by 0.6 amu^½ Å in mass-weighted distance, and give 0.09 eV to phonons, so the emission peaks at 1.31 eV. They relax too little within the cell for the phonons' energy to be told from noise, but by a classical estimate the band is 0.16 eV wide at half its height at 300 K. As it came, that energy is 44 meV, for a Huang–Rhys factor of 2.0, which is only for information. The two states' parabolas cross 4.8 eV up, which is the classical barrier to capture without light. Any error in DD-RSH-CAM's gap passes into these energies.", "The charge +1 is stable by only 0.02 eV, which is within this method's error, so it may not be stable at all."]}, "run_times": ["HSE06 single point, with a search for lower states, in our DFT code, 2 runs (64 atoms): 121 to 511 s each on 8 vCPUs (AMD EPYC, Intel Xeon).", "HSE06 relaxation, with a search for lower states, in our DFT code, 4 runs (64 atoms): 130 to 637 s each on 8 vCPUs (AMD EPYC, Intel Xeon).", "HSE06 band edges of the host in our DFT code (16 atoms): 17 s on 16 vCPUs (AMD EPYC).", "HSE06 relaxation of the host's own cell in our DFT code (16 atoms): 30 s on 8 vCPUs (AMD EPYC).", "HSE06 band edges of the host in our DFT code (16 atoms): 30 s on 8 vCPUs (AMD EPYC).", "DD-RSH-CAM single point, with a search for lower states, in our DFT code, 2 runs (64 atoms): 87 to 166 s each on 8 vCPUs (AMD EPYC).", "DD-RSH-CAM relaxation, with a search for lower states, in our DFT code, 4 runs (64 atoms): 114 to 716 s each on 8 vCPUs (AMD EPYC, Intel Xeon).", "DD-RSH-CAM band edges of the host in our DFT code (16 atoms): 21 s on 16 vCPUs (AMD EPYC).", "DD-RSH-CAM relaxation of the host's own cell in our DFT code (16 atoms): 45 s on 8 vCPUs (AMD EPYC).", "HSE06 single point of a reference in our DFT code, 2 runs (2 to 4 atoms): 17 to 18 s each on 8 vCPUs (AMD EPYC).", "r²SCAN single point, with a search for lower states, in our DFT code, 3 runs (64 atoms): 60 to 176 s each on 8 vCPUs (Intel Xeon).", "r²SCAN single point of a reference in our DFT code, 2 runs (2 to 4 atoms): 3 to 5 s each on 8 vCPUs (AMD EPYC)."]}